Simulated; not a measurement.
{"formula": "GeSe", "space_group": "Pnma", "property": "an insulator's quasiparticle gap, with spin–orbit coupling", "method": {"name": "G₀W₀ with spin–orbit coupling, starting from the crystal as relaxed in r²SCAN+rVV10", "program": "dft", "run_in": "G₀W₀ with spin–orbit coupling", "as_run": ["G₀W₀ from r²SCAN, by the DFT code, on the structure that r²SCAN+rVV10 relaxed in the DFT code, with the screening's full dependence on frequency and without phonons. Each band edge is then moved as spin–orbit coupling moves it in r²SCAN."], "by_quantity": ["band gap, least direct gap: G₀W₀ from r²SCAN, plus r²SCAN's shift by spin–orbit coupling"], "in_general": "One step of many-body perturbation theory corrects the band edges, usually r²SCAN's. With elements beyond Ni, each then moves as spin–orbit coupling moves it in r²SCAN. Excitons and phonons are left out. On 23 heavy-atom crystals it missed measured gaps by 0.2 eV on average and 0.9 at worst, mostly too wide. Beyond those, CsF's was 0.8 too narrow. Copper's filled d levels make gaps about 1 eV too narrow, probably partly because our basis is incomplete. The DFT code calculates the quasiparticle levels, and r²SCAN's with and without the coupling. Our own scripts extrapolate the first in plane waves and k-points, interpolate them onto the crystal's denser bands, and add the coupling's effect.", "caveats": ["No parameter was fitted to measurement, but r²SCAN is G₀W₀'s usual start here because it came nearest to measured gaps in tests, which may have included this crystal."]}, "notes": ["G₀W₀ from r²SCAN, by the DFT code, on the structure that r²SCAN+rVV10 relaxed in the DFT code, with the screening's full dependence on frequency and without phonons. Each band edge is then moved as spin–orbit coupling moves it in r²SCAN."], "structure": {"cell": {"a": 10.957, "b": 3.798, "c": 4.547}, "sites": [["Ge", "4c", 0.1242, 0.25, 0.1164], ["Se", "4c", 0.3518, 0.25, 0.9896]], "relaxed_in": "r²SCAN+rVV10", "starting_structure": "a measured one from the Crystallography Open Database"}, "values": {"band_gap_by_G₀W₀_plus_r²SCAN's_shift_by_spin–orbit_coupling_in_eV": 1.51, "least_direct_gap_by_G₀W₀_plus_r²SCAN's_shift_by_spin–orbit_coupling_in_eV": 1.51, "excess_of_the_least_direct_gap_over_the_band_gap_by_G₀W₀_plus_r²SCAN's_shift_by_spin–orbit_coupling_in_eV": 0}, "notes_on_the_results": {"notes": ["Band gap in G₀W₀, with spin–orbit coupling: 1.51 eV, direct, at Γ. Other k-points, in another valley or along a flat band, lie so near an edge in energy that whether the gap is direct is too close to tell. Without the coupling the band gap is 1.53 eV. The steps and the error that follow are of that gap.", "In r²SCAN without rVV10, G₀W₀'s two edge states lie 1.05 eV apart. With bare exact exchange in place of r²SCAN's exchange and correlation they would lie 5.7 eV apart, so screening takes back 4.2 eV. The quasiparticles' weights Z are 0.77 at the top and 0.78 at the bottom.", "Convergence: 96 k-points, with the screening and the empty bands cut off at 100 eV, give an unconverged 1.34 eV. Extrapolating the mesh, from 36 and 96 points, changes that by +0.01 eV. Extrapolating the basis, by runs with harder PAW files and cutoffs of up to 260 eV on a coarser mesh, and by a remainder that is fitted to higher cutoffs in small cells, changes it by +0.19 eV. The numerical error is about ±0.06 eV, mostly from the basis."], "on_the_method": {"caveats": ["The numerical error is about ±0.06 eV, mostly from the basis."], "uncertainty_of_the_calculation": {"band gap": "0.06 eV"}}}, "run_times": {"this_calculation": ["G₀W₀@r²SCAN quasiparticle energies with their ground state, 4 runs (8 atoms): from 55 s (4 k-points, 490 bands, 100 eV screening cutoff) to 25 min (36 k-points, 490 bands, 100 eV screening cutoff) on 4 vCPUs (Intel Xeon), summing to 33 min.", "G₀W₀@r²SCAN quasiparticle energies with their ground state, 2 runs (8 atoms): 12 min (4 k-points, 1,861 bands, 260 eV screening cutoff) and 28 min (96 k-points, 490 bands, 100 eV screening cutoff) on 16 vCPUs (AMD EPYC).", "r²SCAN+rVV10 single point with band energies (8 atoms, 60 k-points, bands at 28 k-points): 22 s on 4 vCPUs (Intel Xeon).", "r²SCAN single point, 2 runs (8 atoms): 7 s (60 k-points) and 16 s (210 k-points) on 4 vCPUs (Intel Xeon).", "r²SCAN single point with band energies, 2 runs (8 atoms, 60 k-points): 18 s (bands at 11 k-points) and 35 s (bands at 84 k-points) on 4 vCPUs (Intel Xeon).", "r²SCAN+SOC single point with band energies (8 atoms, 60 k-points, with a search for the band edges over many further k-points): 1.8 min on 16 vCPUs (AMD EPYC).", "Together these used 13 vCPU-hours."]}}